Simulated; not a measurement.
{"formula": "Pa4PuO10", "space_group": "R-3m", "property": "relaxed structure and formation energy", "method": {"name": "r²SCAN", "program": "dft", "known_error": "On compounds of Pa to Cm in our tests, with or without rVV10, it missed over 50 measured formation enthalpies by 0.07 to 0.08 eV per atom and 147 volumes by 2.2% on average. Its competing phases and elements may have used any of our builds. Put on one zero, their energies agreed within 0.13 meV per atom in nine of ten, but about one magnetic run in fifty ended in another state."}, "notes": ["A learned potential took the relaxation's first steps, and DFT finished it. No distortion of lower symmetry was looked for, except any that an order of spins or orbitals brings, so the crystal may be unstable against one.", "The values with spin–orbit coupling rest on a further run, with no atom moved and the spins started along c. All the others leave it out. With Pa to Cm we haven't tested the coupling's effect on the formation energy against measurement, and it can differ much between functionals and between programs.", "The hull is built from a list of measured and predicted phases of these elements, in the same method. Most of those were relaxed by a learned potential and then loosely by DFT, which in a few left the potential's cell as it was.", "In our tests the cohesive energies of Th to Cm missed by up to 1 eV per atom.", "The density takes Pu's mass number as 244.", "The states at the Fermi level are averaged over about 0.1 eV.", "A label such as Pa1 counts that element's sites, in the structure's order.", "Our list of phases has no other structure of this formula, so none was compared.", "Few compounds of Pa have been made, so a missing competing phase is likelier than usual.", "A partly filled 5f shell has several states in r²SCAN, and a calculation can end in one that is up to 0.1 eV per atom above the lowest, with another gap and another ranking of the magnetic orders.", "The moments on protactinium and plutonium are the spins alone, without the orbital moment, which opposes the spin and is usually as large or larger. The real moments on protactinium and plutonium, and their order, may be quite different, or they may vanish. With five 5f electrons plutonium's real moment is about 1 μB at most, and with six it is zero, so a larger spin here doesn't mean a larger real moment.", "Protactinium and plutonium have no stable isotopes, so this crystal is radioactive.", "r²SCAN can give a metal moments that are too large, or that the real one lacks, and can choose the wrong order."], "caution": "Some of these results are doubtful; see the notes after them.", "values": {"formation_energy_eV_per_atom": -3.851, "energy_above_hull_meV_per_atom": 12, "cohesive_energy_eV_per_atom": 7.66, "band_gap_eV": 0.0, "states_at_fermi_level_per_eV_per_atom": 0.43, "unenhanced_sommerfeld_coefficient_mJ_per_K2_per_mol_of_atoms": 1.01, "density_g_per_cm3": 10.79, "volume_Å3_per_atom": 13.62, "magnetic_order": "ferromagnetic", "kind_of_order_is_decided_in_this_method": false, "net_moment_μB_per_formula_unit": 8.0, "formation_energy_with_spin_orbit_eV_per_atom": -3.864, "band_gap_with_spin_orbit_eV": 0.0, "states_at_fermi_level_with_spin_orbit_per_eV_per_atom": 0.73, "dimensions_of_bonding": 3, "is_polar": false, "nearest_neighbours_Å": {"Pa–O": 2.18, "Pu–O": 2.42}, "neighbours": {"Pa1 and Pa2": "8 O at 2.18 to 2.40 Å [PaO₈ cube]", "Pu": "8 O (6 at 2.42 and 2 at 2.49 Å) [PuO₈ cube]", "O1": "3 Pa at 2.32 Å and 1 Pu at 2.49 Å", "O2, O3 and O5": "4 Pa at 2.32 to 2.40 Å", "O4": "1 Pa at 2.18 Å and 3 Pu at 2.42 Å"}, "shortest_distances_of_other_pairs_Å": {"Pa–Pu": 3.83, "Pa–Pa": 3.87, "Pu–Pu": 3.88}, "lowest_mixture_of_other_formulas": [{"formula": "Pa3PuO8", "space_group": "Pm-3m", "share_of_atoms": 0.8, "formation_energy_eV_per_atom": -3.871, "structure_is_from": "Alexandria"}, {"formula": "PaO2", "space_group": "Fm-3m", "share_of_atoms": 0.2, "formation_energy_eV_per_atom": -3.833, "structure_is_from": "the Materials Project"}], "energy_above_that_mixture_meV_per_atom": 12}, "structure": {"cell": {"a": 3.875, "c": 47.133}, "sites": [["Pa", "6c", 0, 0, 0.2001], ["Pa", "6c", 0, 0, 0.3993], ["Pu", "3a", 0, 0, 0], ["O", "6c", 0, 0, 0.0529], ["O", "6c", 0, 0, 0.1501], ["O", "6c", 0, 0, 0.2493], ["O", "6c", 0, 0, 0.353], ["O", "6c", 0, 0, 0.4503]], "relaxed_in": "r²SCAN", "before_relaxation": {"source": "a calculated one from the Alexandria database", "space_group": "R-3m", "cell": {"a": 3.879, "c": 47.134}, "sites": [["Pa", "6c", 0, 0, 0.2001], ["Pa", "6c", 0, 0, 0.3992], ["Pu", "3a", 0, 0, 0], ["O", "6c", 0, 0, 0.0526], ["O", "6c", 0, 0, 0.1499], ["O", "6c", 0, 0, 0.2496], ["O", "6c", 0, 0, 0.3526], ["O", "6c", 0, 0, 0.4503]]}}, "notes_on_the_results": {"notes": ["Through its 8 O, Pa1 shares edges with 12 Pa. Through its 8 O, Pa2 shares edges with 9 Pa and 3 Pu. Through its 8 O, Pu shares edges with 6 Pa and 6 Pu.", "The formation energy is relative to tetragonal Pa, distorted δ-Pu (not its usual form, antiferromagnetic in r²SCAN, unlike the real metal) and O₂ molecules.", "The magnetic order is undecided, since a further order might lie lower by a rougher run, and the search that included it couldn't be completed.", "A distortion to a lower symmetry strains the crystal by up to 0.3% and shifts atoms by up to 0.02 Å, which is averaged out in the structure that is given.", "r²SCAN puts the filled 5f levels of protactinium and plutonium too high and the empty ones too low, which can close a gap, and then makes its magnetic order unreliable. Such salts are usually insulators, so the real crystal may well have a gap.", "Spin–orbit coupling's change in the states at the Fermi level is so large that it may come from a sharp peak in the density of states, and is then unreliable."]}, "run_times": {"relaxation_and_ground_state": ["The learned potential PET-OMat, first guess at the structure, which DFT may not use (15 atoms): 13 s on 4 vCPUs (Intel Xeon).", "r²SCAN single point, 7 runs (15 atoms, spin-polarised): from 47 s (64 k-points) to 6.2 min (169 k-points, light settings) on 4 vCPUs (Intel Xeon), summing to 21 min.", "r²SCAN single point, 23 runs (spin-polarised): from 36 s (15 atoms, 121 k-points, light settings) to 21 min (30 atoms, 72 k-points, light settings) on 16 vCPUs, summing to 2.1 h.", "r²SCAN single point, 2 runs (60 atoms, 128 k-points, spin-polarised, light settings): 54 to 90 min each on 32 vCPUs (Intel Xeon).", "r²SCAN relaxation, 7 runs (spin-polarised): from 2.6 min (15 atoms, 507 k-points, 4 steps) to 31 min (30 atoms, 100 k-points, 12 steps) on 16 vCPUs, summing to 86 min.", "r²SCAN single point, with its SCF unconverged, 6 runs (60 atoms, spin-polarised): from 44 min to 3.5 h (both of those: 200 k-points) on 16 vCPUs, summing to 10 h.", "r²SCAN relaxation, with its SCF unconverged, 2 runs (60 atoms, 48 k-points, spin-polarised): 28 to 31 min each on 16 vCPUs (Intel Xeon).", "r²SCAN relaxation, unfinished, 2 runs (60 atoms, 48 k-points, spin-polarised): 5.0 h each on 32 vCPUs (Intel Xeon).", "r²SCAN single point, out of memory, 2 runs (60 atoms, 200 k-points, spin-polarised): 2 to 3 s each on 32 vCPUs (AMD EPYC).", "r²SCAN single point with band energies, 3 runs (15 atoms, 507 k-points, spin-polarised): from 3.6 min (bands at 43 k-points) to 4.5 min (bands at 10 k-points) on 16 vCPUs (Intel Xeon), summing to 12 min.", "r²SCAN single point with density of states (15 atoms, 128 k-points, 1,024-point k-mesh for the density of states, spin-polarised): 3.0 min on 16 vCPUs (Intel Xeon).", "r²SCAN+SOC single point with density of states (15 atoms, 128 k-points, 1,024-point k-mesh for the density of states): 26 min on 16 vCPUs (Intel Xeon).", "Together these used 650 vCPU-hours."]}}